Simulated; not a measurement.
{"formula": "BaZnAsO", "space_group": "P-3m1", "property": "optical response and colour of a metal", "method": {"name": "r²SCAN", "program": "dft", "known_error": "In our tests on 21 metals, its reflectance near 633 nm missed the measured one by 4 percentage points in the median, but by 19 to 28 in copper, TiN and AuAl₂, and in an earlier test by 38 in VN."}, "notes": ["The spectrum is that of independent particles, without local fields or spin–orbit coupling. The free electrons' damping isn't calculated, but taken as 0.1 eV. The transitions between bands are smeared by 0.1 eV, and their lifetimes, which would smooth peaks and dips, are left out.", "A reflectance is a flat surface's at normal incidence, and the colour is that of its mirror reflection in daylight. They and ε are means over polarisations. The film is free-standing and has that mean ε, and the sunlight is AM1.5G. The sphere is far smaller than the wavelength, and a value for a range is a mean over photon energy."], "caution": "Some of these results are doubtful; see the notes after them.", "values": {"unscreened_plasma_energy_of_free_electrons_eV": null, "polarisation_of_plasmon_and_onset": "none, as they are those of the mean ε", "lowest_plasmon_eV": null, "interband_onset_eV": 1.5, "reflectance_percent": {"450 nm": 27, "550 nm": 25, "633 nm": 26, "650 nm": 26}, "permittivity_at_633_nm": {"ε1": 8.5, "ε2": 3.0}, "interband_ε2": {"0.5 eV": 0.26, "0.75 eV": 0.18, "1 eV": 0.21, "1.25 eV": 0.19, "1.5 eV": 1.0, "2 eV": 3.0, "3 eV": 3.3, "5 eV": 9.1}, "colour_CIELAB": {"L*": 58, "a*": 1, "b*": -1, "C*": 2}, "sunlight_absorbed_by_an_opaque_piece_percent": 74, "daylight_through_a_10_nm_film_percent": 66, "width_of_hyperbolic_range_eV": 0.0, "absorption_of_a_small_sphere_in_water_um2_per_um3": {"400 to 700 nm": 4.6, "700 to 1350 nm": 0.73}, "mean_interband_ε2_from_800_to_2500_nm": 0.31}, "structure": {"cell": {"a": 4.423, "c": 10.302}, "sites": [["Ba", "2d", "1/3", "2/3", 0.1387], ["Zn", "2d", "1/3", "2/3", 0.6672], ["As", "2c", 0, 0, 0.3815], ["O", "2d", "1/3", "2/3", 0.8728]], "relaxed_in": "r²SCAN", "starting_structure": "a calculated one from the Alexandria database"}, "ground_state": {"method": "r²SCAN", "program": "dft", "energy_above_hull_meV_per_atom": 94, "magnetic_order": "none"}, "notes_on_the_results": {"notes": ["In this method it is a semimetal, whose few free carriers depend on how the Fermi level is smeared. Their plasma energy comes out about 0.4 eV (0.4 across c and 0.1 along c), which is too rough to count as a value, and the plasmon gets none either.", "Up to 8 eV, the mean ε₂ of the transitions between bands has a local peak of 12 at 4.3 eV. It first reaches 1 at 1.50 eV.", "At 633 nm, depending on the polarisation, it reflects 28% across c and 21% along c, a contrast of 7 points.", "The absorption of a small sphere of it in water has no strong, clear peak between 0.5 and 5 eV, but rises to 54 μm² per μm³ by 5 eV. The sphere's plasmon needs ε₁ near −3.5 and a small ε₂.", "From 6.01 eV to 8 eV, the highest that is looked at, ε₁ is negative for one polarisation and positive for another, and that is the widest of several such stretches. But to count as hyperbolic it has to be larger in size than ε₂ in both, and no such range is 0.05 eV wide. Within that stretch it comes nearest at 6.28 eV, where ε is 0.93 + 3.8i across c and −3.2 + 8.2i along c.", "The remaining notes are on the crystal's structure and ground state.", "The ground state's bands, in r²SCAN, touch or overlap only slightly, and that functional can close a real gap."]}, "run_times": {"this_property": ["r²SCAN single point with independent-particle optics (8 atoms, 450 k-points, 104 bands, k·p interpolation between the k-points): 77 s on 4 vCPUs (AMD EPYC)."]}}